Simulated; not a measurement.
{"formula": "FePtSnO6", "space_group": "P4_2nm", "property": "altermagnetism and spin splitting", "method": {"name": "r²SCAN+U (U = 2.5 eV on Fe)", "program": "dft", "known_error": "Its classing of a given order agreed with a second analysis for all 137 antiferromagnets in our tests, so it is as sure as the calculated order and structure."}, "notes": ["The values leave out spin–orbit coupling.", "The remaining notes are on the crystal's structure and ground state.", "r²SCAN+U can choose the wrong magnetic order, or give one to a crystal that really has none."], "caution": "The crystal's structure or ground state is in some doubt; see the notes after the results.", "values": {"is_altermagnet": false, "largest_spin_moment_within_a_sphere_μB": 3.99, "best_other_order_less_best_altermagnet_meV_per_magnetic_atom": -14}, "structure": {"cell": {"a": 4.619, "c": 9.461}, "sites": [["Fe", "2a", 0, 0, 0], ["Pt", "2a", 0, 0, 0.3321], ["Sn", "2a", 0, 0, 0.6647], ["O", "4c", 0.188, 0.188, 0.1663], ["O", "4c", 0.1951, 0.1951, 0.4926], ["O", "4c", 0.2017, 0.2017, 0.8344]], "relaxed_in": "r²SCAN+U (U = 2.5 eV on Fe)", "starting_structure": "a calculated one from the Alexandria database"}, "ground_state": {"method": "r²SCAN+U", "program": "dft", "energy_above_hull_meV_per_atom": 54, "magnetic_order": "antiferromagnetic"}, "notes_on_the_results": {"notes": ["In the calculated order, spins are opposed in all of the Fe–Fe pairs at 4.62 Å and in half at 5.75 Å. The real crystal's pattern can be another.", "It isn't an altermagnet, since a translation takes one spin's atoms to the other's, which makes the two spins' bands the same at every k-point. Of the orders that were searched, the best altermagnet lies 14 meV per Fe higher. That compares the best order of each sort on the structure and k-points of the search's rougher runs, and so leaves out what each gains by relaxing.", "The remaining notes are on the crystal's structure and ground state.", "The crystal comes out as a metal with its U, which suits insulators: a U favours moments, and an order of charges or orbitals that would open a gap can be missed."]}}